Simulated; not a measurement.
{"formula": "Zr6InC", "space_group": "R-3", "property": "orbital make-up of the electronic states", "method": {"name": "r²SCAN, with Löwdin's projections of the states", "program": "our DFT code", "known_error": "In our tests on 61 crystals, our DFT code and VASP agreed within 0.05 eV on a centre and 1 point on a share nine times in ten, but another choice of orbitals often changes a share by 10 to 60% of itself, and typically moves a centre by 0.1 eV, or by 0.3 for an early metal's d and 0.7 for a metal's p."}, "notes": ["Our DFT code projects the states on free atoms' orbitals, made orthogonal by Löwdin's method, and our own script averages over energy, so counts and shares are approximate.", "A shell's centre is the mean energy of the middle 80% of its filled states, over all its element's atoms, and its marks are the means around their 10% and 90% points. Its count includes its share of the bonds, so a formally empty shell has one too.", "Energies are from the Fermi level, and states are counted down to −17 eV. A shell may have gaps between its marks, so its centre is a mean and needn't be a level. Weight in a distant band can pull a mark far out, and the centre too.", "Densities of states are of both spins, and are converged to about 5%, except beside narrow peaks and in dips. Those at the Fermi level are averaged over about 0.1 eV, so beside a steep edge they take in its tail.", "The rest of the states lies in shells that aren't named, such as most elements' outer s, or in no orbital, as between the atoms. Most metals' empty p shells aren't projected on, so their neighbours' counts and shares take in part of that weight.", "These states are calculated without spin–orbit coupling, which would split In 5p."], "caution": "The crystal's structure or ground state is in some doubt; see the notes after the results.", "values": {"filled_shells": {"Zr 4d": {"electrons_per_atom": 3.0, "centre_eV": -1.56, "lower_mark_eV": -4.3, "upper_mark_eV": -0.3}, "In 5s": {"electrons_per_atom": 1.2, "centre_eV": -6.05, "lower_mark_eV": -6.5, "upper_mark_eV": -3.7}, "In 5p": {"electrons_per_atom": 2.7, "centre_eV": -2.03, "lower_mark_eV": -3.9, "upper_mark_eV": -0.7}, "C 2p": {"electrons_per_atom": 3.3, "centre_eV": -3.5, "lower_mark_eV": -4.2, "upper_mark_eV": -1.5}}, "states_at_the_fermi_level_per_eV_per_atom": 0.62, "mean_states_per_eV_per_atom_in_ranges_from_the_fermi_level": {"−1.5 to 0 eV": 1.05, "−0.3 to 0 eV": 0.91, "0 to 0.3 eV": 0.75, "0 to 1.5 eV": 0.83}, "shares_at_the_fermi_level_percent": {"Zr 4d": 83, "In 5p": 4, "C 2p": 3, "the rest": 10}, "states_at_the_fermi_level_per_eV_per_atom_of_its_element": {"Zr 4d": 0.69, "In 5s": 0.007, "In 5p": 0.19, "C 2p": 0.16}}, "structure": {"cell": {"a": 8.648, "c": 7.805}, "sites": [["Zr", "18f", 0.0733, 0.245, 0.6616], ["In", "3a", 0, 0, 0], ["C", "3b", 0, 0, 0.5]], "relaxed_in": "r²SCAN", "starting_structure": "a calculated one from the Alexandria database"}, "ground_state": {"method": "r²SCAN", "program": "our DFT code", "energy_above_hull_meV_per_atom": 80, "magnetic_order": "ferromagnetic", "kind_of_order_is_decided_in_this_method": false}, "notes_on_the_results": {"notes": ["Within 1.5 eV of the Fermi level the density of states, per eV and atom and averaged over about 0.1 eV, is highest (1.31) at the lower end of that range. Within 1.5 eV of the Fermi level it is lowest (0.60) at +0.05 eV.", "The remaining notes are on the crystal's structure and ground state.", "The magnetic order is undecided, since the lowest states are too close to rank with confidence. DFT often gives a metal weak moments that the real one lacks, so this one's may not be real."]}, "run_times": {"this_property": ["Our DFT code, r²SCAN single point with density of states (8 atoms, 7×7×7 k-mesh, 12×12×12 k-mesh for the density of states, spin-polarised): 48 s on 16 vCPUs (Intel Xeon)."]}}